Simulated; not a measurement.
{"formula": "Rb2Pt(OH)6", "space_group": "P-3", "property": "Bader charges", "method": {"name": "r²SCAN+rVV10, with Bader's analysis of the density", "program": "our DFT code", "known_error": "In our tests on over 100 crystals, our DFT code's and VASP's mean charges of an element differed by 0.01 e in the median, and by about 0.3 e at most, in perchlorates, where our DFT code's match a calculation with all the electrons."}, "notes": ["A Bader charge is not an oxidation state: in a salt it's usually smaller, and in an alloy it also counts how the atoms share the space.", "Our own script averages the atoms' charges, and gives any maximum of the density on a bond between two like atoms of a non-metal or metalloid to those atoms.", "The values leave out spin–orbit coupling.", "The remaining notes are on the crystal's structure and ground state.", "In our tests on compounds of Rh, Ir, Pd, Pt or Au with oxygen or a halogen, the gap in r²SCAN+rVV10 was typically 30 to 50% narrower than HSE06's, which may itself be too wide."], "caution": "The crystal's structure or ground state is in some doubt; see the notes after the results.", "structure": {"cell": {"a": 6.46, "c": 4.535}, "sites": [["Rb", "2d", "1/3", "2/3", 0.1819], ["Pt", "1a", 0, 0, 0], ["O", "6g", 0.101, 0.2947, 0.7487], ["H", "6g", 0.0825, 0.8006, 0.5942]], "relaxed_in": "r²SCAN+rVV10", "starting_structure": "a calculated one, made by putting other elements into a structure from the Materials Project or the Crystallography Open Database and relaxing it with the learned potential PET-OMat"}, "values": {"mean_charges_e": {"Rb": 0.89, "Pt": 1.63, "O": -1.14, "H": 0.57}, "mean_basin_volumes_Å3": {"Rb": 24.6, "Pt": 12.6, "O": 15.1, "H": 1.9}}, "ground_state": {"method": "r²SCAN+rVV10", "program": "our DFT code", "energy_above_hull_meV_per_atom": 6, "magnetic_order": "none"}, "notes_on_the_results": {"notes": ["The remaining notes are on the crystal's structure and ground state.", "The crystal lies 6 meV per atom above another structure of this formula, one built by analogy with a form of K₂PtO₆H₆, in space group R-3."]}, "run_times": {"this_property": ["Our DFT code, r²SCAN+rVV10 single point with Bader charges (15 atoms, 243 k-points): 6 s on 16 vCPUs (Intel Xeon)."]}}